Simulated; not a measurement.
{"formula": "Ba2CaUO6", "space_group": "C2/m", "property": "orbital make-up of the electronic states", "method": {"name": "r²SCAN, with Löwdin's projections of the states", "program": "our DFT code", "known_error": "In our tests on 61 crystals, our DFT code and VASP agreed within 0.05 eV on a centre and 1 point on a share nine times in ten, but another choice of orbitals often changes a share by 10 to 60% of itself, and typically moves a centre by 0.1 eV, or by 0.3 for an early metal's d and 0.7 for a metal's p."}, "notes": ["Our DFT code projects the states on free atoms' orbitals, made orthogonal by Löwdin's method, and our own script averages over energy, so counts and shares are approximate.", "A shell's centre is the mean energy of the middle 80% of its filled states, over all its element's atoms, and its marks are the means around their 10% and 90% points. Its count includes its share of the bonds, so a formally empty shell has one too.", "What a shell has below the lowest energy that is counted, as in the 2s bands of N, O and F, is left out, so its count can be short.", "Energies are from the valence-band top, and states are counted down to −12 eV, or −17 for Ba 5p. A shell may have gaps between its marks, so its centre is a mean and needn't be a level. Weight in a distant band can pull a mark far out, and the centre too.", "In reality the 5f states of U are much changed by spin–orbit coupling and by correlation, which are left out, so their figures are only a rough guide.", "The shares of the highest filled and the lowest empty state are means over any states that are degenerate with them. Those within 0.3 eV can differ, since a flatter band nearby can outweigh that state.", "The rest of the states lies in shells that aren't named, such as most elements' outer s, or in no orbital, as between the atoms. Most metals' empty p shells aren't projected on, so their neighbours' counts and shares take in part of that weight.", "The empty d shells of Ba and Ca are projected on for the shares, and not for the counts.", "The d shells of Ba, Ca and U are wide enough to take in part of the neighbours' states, so their weight in the filled states can be too high.", "These states are calculated without spin–orbit coupling, which would split Ba 5p.", "The remaining notes are on the crystal's structure and ground state.", "Where empty 5f levels set the gap, that in r²SCAN can be far narrower than a hybrid functional's, and we haven't tested it against measurement.", "With spin–orbit coupling a gap in r²SCAN is usually too narrow, so it needn't be nearer the real one than the gap without."], "structure": {"cell": {"a": 10.617, "b": 6.117, "c": 6.193, "beta": 125.52}, "sites": [["Ba", "4i", 0.2502, 0, 0.7431], ["Ca", "2a", 0, 0, 0], ["U", "2d", 0, 0.5, 0.5], ["O", "4i", 0.2652, 0, 0.1902], ["O", "8j", 0.0413, 0.2621, 0.3063]], "relaxed_in": "r²SCAN", "starting_structure": "a calculated one from the Alexandria database"}, "values": {"filled_shells": {"Ba 5p": {"electrons_per_atom": 5.9, "centre_eV": -10.78, "lower_mark_eV": -11.0, "upper_mark_eV": -10.2}, "U 6d": {"electrons_per_atom": 1.8, "centre_eV": -2.78, "lower_mark_eV": -5.2, "upper_mark_eV": -2.3}, "U 5f": {"electrons_per_atom": 2.5, "centre_eV": -1.63, "lower_mark_eV": -2.2, "upper_mark_eV": -0.5}, "O 2p": {"electrons_per_atom": 4.9, "centre_eV": -1.65, "lower_mark_eV": -3.0, "upper_mark_eV": -0.4}}, "shares_within_0.3_eV_of_the_valence_band_top_percent": {"O 2p": 83, "U 5f": 6, "Ba 5d": 2, "Ca 3d": 1, "the rest": 8}, "shares_within_0.3_eV_of_the_conduction_band_bottom_percent": {"U 5f": 98, "Ba 5d": 1}, "shares_of_the_highest_filled_state_percent": {"O 2p": 80, "U 5f": 10, "the rest": 10}, "shares_of_the_lowest_empty_state_percent": {"U 5f": 98, "Ba 5d": 1, "the rest": 1}}, "ground_state": {"method": "r²SCAN", "program": "our DFT code", "energy_above_hull_meV_per_atom": 0, "magnetic_order": "none"}, "notes_on_the_results": {"notes": ["The highest energy at which Ba 5p holds most of the states is −10.55 eV, and the next band begins 7.10 eV above that."]}, "run_times": {"this_property": ["Our DFT code, r²SCAN single point with density of states, 2 runs (10 atoms, 5×5×5 k-mesh, 11×11×11 k-mesh for the density of states): 21 to 34 s each on 16 vCPUs (Intel Xeon).", "Of these, the runs added for the analysis of the shells (methods run: r²SCAN) used 9.1 vCPU-minutes.", "Of these, the runs added for the analysis of the band edges (methods run: r²SCAN) used 5.6 vCPU-minutes.", "A calculation may also rest on runs that weren't added for it."]}}